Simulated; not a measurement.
{"formula": "Sc3Pt2Zn9", "space_group": "Immm", "property": "orbital make-up of the electronic states", "method": {"name": "r²SCAN, with Löwdin's projections of the states", "program": "our DFT code", "known_error": "In our tests on 61 crystals, our DFT code and VASP agreed within 0.05 eV on a centre and 1 point on a share nine times in ten, but another choice of orbitals often changes a share by 10 to 60% of itself, and typically moves a centre by 0.1 eV, or by 0.3 for an early metal's d and 0.7 for a metal's p."}, "notes": ["Our DFT code projects the states on free atoms' orbitals, made orthogonal by Löwdin's method, and our own script averages over energy, so counts and shares are approximate.", "A shell's centre is the mean energy of the middle 80% of its filled states, over all its element's atoms, and its marks are the means around their 10% and 90% points. Its count includes its share of the bonds, so a formally empty shell has one too.", "In our tests against measurement (in arXiv:1505.05245 and arXiv:2007.11150), r²SCAN put the d states of Zn and Cd 1.6 to 3.2 eV too high.", "Energies are from the Fermi level, and states are counted down to −12 eV, or −17 for Sc 3d and Zn 3d. A shell may have gaps between its marks, so its centre is a mean and needn't be a level. Weight in a distant band can pull a mark far out, and the centre too.", "Densities of states are of both spins, and are converged to about 5%, except beside narrow peaks and in dips. Those at the Fermi level are averaged over about 0.1 eV, so beside a steep edge they take in its tail.", "The rest of the states lies in shells that aren't named, such as most elements' outer s, or in no orbital, as between the atoms. Most metals' empty p shells aren't projected on, so their neighbours' counts and shares take in part of that weight.", "The d shell of Sc is wide enough to take in part of the neighbours' states, so its weight in the filled states and at the Fermi level can be too high.", "These states are calculated without spin–orbit coupling, which would split Pt 5d."], "structure": {"cell": {"a": 4.166, "b": 8.547, "c": 12.597}, "sites": [["Sc", "2a", 0, 0, 0], ["Sc", "4i", 0, 0, 0.3086], ["Pt", "4h", 0, 0.196, 0.5], ["Zn", "2d", 0.5, 0, 0.5], ["Zn", "8l", 0, 0.2775, 0.1309], ["Zn", "8l", 0, 0.3596, 0.3268]], "relaxed_in": "r²SCAN", "starting_structure": "a calculated one from the Alexandria database"}, "values": {"filled_shells": {"Sc 3d": {"electrons_per_atom": 2.1, "centre_eV": -1.85, "lower_mark_eV": -5.9, "upper_mark_eV": -0.2}, "Pt 5d": {"electrons_per_atom": 9.2, "centre_eV": -3.57, "lower_mark_eV": -5.7, "upper_mark_eV": -2.1}, "Zn 3d": {"electrons_per_atom": 10.0, "centre_eV": -7.56, "lower_mark_eV": -8.1, "upper_mark_eV": -6.9}}, "states_at_the_fermi_level_per_eV_per_atom": 0.43, "mean_states_per_eV_per_atom_in_ranges_from_the_fermi_level": {"−1.5 to 0 eV": 0.45, "−0.3 to 0 eV": 0.45, "0 to 0.3 eV": 0.43, "0 to 1.5 eV": 0.46}, "shares_at_the_fermi_level_percent": {"Sc 3d": 55, "Pt 5d": 6, "Zn 3d": 2, "the rest": 38}, "states_at_the_fermi_level_per_eV_per_atom_of_its_element": {"Sc 3d": 1.09, "Pt 5d": 0.17, "Zn 3d": 0.01}}, "ground_state": {"method": "r²SCAN", "program": "our DFT code", "energy_above_hull_meV_per_atom": 58, "magnetic_order": "none"}, "notes_on_the_results": {"notes": ["Within 1.5 eV of the Fermi level the density of states, per eV and atom and averaged over about 0.1 eV, is highest (0.62) at +0.75 eV. Within 1.5 eV of the Fermi level it is lowest (0.34) at +1.30 eV."]}, "run_times": {"this_property": ["Our DFT code, r²SCAN single point with density of states (14 atoms, 10×10×10 k-mesh, 18×18×18 k-mesh for the density of states): 2.7 min on 16 vCPUs (Intel Xeon)."]}}